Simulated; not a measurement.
{"formula": "Na2Er2B2TeO10", "space_group": "P2_1/c", "property": "effective masses", "method": {"name": "r²SCAN without spin–orbit coupling or phonons, as the bare bands' conductivity masses, averaged over each edge's carriers at 300 K", "program": "Our DFT code and BoltzTraP2 26.3.1"}, "notes": ["A carrier's mass is the harmonic mean over directions.", "The distance to the next band is the least at one k-point, among the states within 0.1 eV of the edge.", "Real 4f levels, which are left out, can lie within the gap, and then take the place of a band edge.", "Coordinates of k are in the reciprocal axes of the conventional cell.", "The remaining notes are on the crystal's structure and ground state.", "Er is calculated as trivalent, with its 4f electrons held in the core, so their moment and levels are left out. Its PAW file is pslibrary's, regenerated with an added f projector that was set by agreement with VASP.", "The gap in r²SCAN is usually too narrow, but the 4f levels that are left out, above all Pr's and Tb's, can really lie inside a wide gap, and make the real one narrower still.", "The ground state's values with spin–orbit coupling are our DFT code's without it, plus the changes that VASP finds in r²SCAN, since our DFT code can't add it with our PAW files that hold 4f electrons in the core."], "caution": "Some of these results are doubtful; see the notes after them.", "structure": {"cell": {"a": 6.267, "b": 9.862, "c": 6.685, "beta": 103.7}, "sites": [["Na", "4e", 0.414, 0.1106, 0.8308], ["Er", "4e", 0.1263, 0.6667, 0.0225], ["B", "4e", 0.3372, 0.0998, 0.372], ["Te", "2a", 0, 0, 0], ["O", "4e", 0.006, 0.1508, 0.8219], ["O", "4e", 0.1609, 0.6167, 0.3628], ["O", "4e", 0.1975, 0.0609, 0.4905], ["O", "4e", 0.2915, 0.0615, 0.1622], ["O", "4e", 0.4794, 0.6726, 0.0542]], "relaxed_in": "r²SCAN", "starting_structure": "a measured one from the Crystallography Open Database"}, "values": {"electron_mass_mₑ": 0.7, "electron_masses_by_direction_mₑ": {"at 4° from the normal to the ab plane": 0.58, "along b": 0.67, "at 4° from a": 0.94}, "electron_density_of_states_mass_mₑ": 0.69, "effective_density_of_conduction_states_at_300_K_per_cm3": 1.4e+19, "conduction_bottom_at": "Γ", "distance_to_the_next_conduction_band_eV": 0.62, "hole_mass_mₑ": 14, "hole_masses_by_direction_mₑ": {"at 3° from a": 6.2, "along b": 32, "at 3° from the normal to the ab plane": 43}, "hole_density_of_states_mass_mₑ": 18, "effective_density_of_valence_states_at_300_K_per_cm3": 1.9e+21, "valence_top_at": "zone-boundary point k = (0, 0.5, 0.5)", "distance_to_the_next_valence_band_eV": 0.0}, "ground_state": {"method": "r²SCAN", "program": "our DFT code", "energy_above_hull_meV_per_atom": 0, "magnetic_order_without_4f_moments": "none"}, "notes_on_the_results": {"notes": ["Two bands meet at the valence top."], "on_the_method": {"known_error": "We have no test on bands as narrow as its holes', whose masses depend strongly on the functional, and whose real carriers often hop as small polarons."}}, "run_times": {"this_property": ["Our DFT code, r²SCAN single point with band energies, 5 runs (34 atoms, 24 k-points): from 15 s (bands at 50 k-points) to 41 s (bands at 320 k-points) on 16 vCPUs (AMD EPYC), summing to 2.7 min.", "BoltzTraP2, band interpolation and Boltzmann transport (34 atoms, 9 bands, 442 irreducible k-points): 6 s on 4 vCPUs (AMD EPYC).", "Together these used 43 vCPU-minutes."]}}